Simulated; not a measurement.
{"formula": "Li4SrP2", "space_group": "R-3m", "property": "lattice thermal conductivity", "of": {"temperature_K": 600}, "method": {"name": "the phonons' Boltzmann equation with three-phonon, four-phonon and isotope scattering, and wave-like tunnelling between branches, on forces from r²SCAN", "program": "The DFT code, phono3py 4.13 and FourPhonon 1.3, with our own scripts for the force constants", "known_error": "In our test of r²SCAN near 300 K on 7 crystals with such strongly damped phonons, it was typically a factor of 1.4 from the measured value, and mostly too low."}, "notes": ["The crystal is taken as perfectly ordered, and any mixing of its elements on one kind of site, as in a solid solution, would usually lower the conductivity, and greatly if their masses differ widely.", "The conductivity is a mean over directions, for the perfect lattice as it is at 0 K, whether or not that survives to this temperature.", "The force constants were fitted to the forces in 114 randomly displaced supercells, with Born charges found by perturbation theory with r²SCAN.", "The strongest bonds set the cubic forces' share, which says little of a loosely held atom.", "The carriers' medians are weighted by the heat that each mode carries, and that of the free path needn't be the product of the other two. These medians follow whichever modes still carry the heat, so more scattering can raise them.", "Branches are counted from the lowest at each wavevector.", "The phonons' mesh has 1,521 wavevectors, and a listed mode's share of the heat is that of all its equivalent wavevectors together. The modes nearest Γ also stand for the longer waves that the mesh misses, so their shares, and those of the lowest frequencies, depend on the mesh.", "Tunnelling between branches is in the conductivity, and is left out of the shares of the heat and of the medians.", "An element's sites are numbered in the order in which the structure lists them.", "Wavevectors q are in the reciprocal axes of the conventional cell.", "The remaining notes are on the crystal's structure and ground state.", "The gap in r²SCAN is typically 20 to 30% too narrow, by our tests."], "caution": "Some of these results are doubtful; see the notes after them.", "values": {"conductivity_W_per_m_K": 1.9, "conductivity_by_axis_W_per_m_K": {"a": 2.2, "b": 2.2, "c": 1.4}, "isotopically_pure_conductivity_W_per_m_K": 1.9, "conductivity_in_100_nm_grains_W_per_m_K": 1.6, "conductivity_by_axis_within_one_100_nm_grain_W_per_m_K": {"a": 1.9, "b": 1.9, "c": 0.99}, "frequency_below_which_heat_is_carried_in_100_nm_grains_cm-1": {"50%": 81, "90%": 241}, "percent_of_heat_by_the_lowest_three_branches_in_100_nm_grains": 59, "lattice_thermal_diffusivity_mm2_per_s": 0.86, "isochoric_heat_capacity_MJ_per_m3_K": 2.23, "heat_carriers": {"median_free_path_nm": 9.5, "median_speed_km_per_s": 3.5, "median_lifetime_ps": 2.8, "percent_of_heat_capacity_that_carries_half_the_heat": 0.66}, "frequency_below_which_heat_is_carried_cm-1": {"50%": 61, "90%": 218}, "percent_of_heat_by_frequency_cm-1": {"0 to 50": 41, "50 to 100": 24, "100 to 150": 7, "150 to 200": 15, "200 to 250": 5, "250 to 300": 3, "over 300": 4}, "percent_of_heat_by_branch": {"1": 20, "2": 23, "3": 23, "4": 3, "5": 6, "6": 3, "7 to 21": 21}, "modes_that_carry_the_most_heat": [{"branch": 3, "at": "q = (1/13, 0, 0)", "equivalent_wavevectors": 6, "frequency_cm-1": 45, "speed_km_per_s": 6.0, "lifetime_ps": 9.4, "percent_of_heat": 5.6}, {"branch": 3, "at": "q = (0, 0, 1/3)", "equivalent_wavevectors": 2, "frequency_cm-1": 31, "speed_km_per_s": 6.4, "lifetime_ps": 34, "percent_of_heat": 5.1}, {"branch": 2, "at": "q = (1/13, 0, 1/3)", "equivalent_wavevectors": 6, "frequency_cm-1": 34, "speed_km_per_s": 4.2, "lifetime_ps": 16, "percent_of_heat": 3.7}, {"branch": 1, "at": "q = (1/13, 0, 0)", "equivalent_wavevectors": 6, "frequency_cm-1": 24, "speed_km_per_s": 3.5, "lifetime_ps": 18, "percent_of_heat": 3.6}, {"branch": 2, "at": "q = (0, 1/13, 1/3)", "equivalent_wavevectors": 6, "frequency_cm-1": 35, "speed_km_per_s": 4.1, "lifetime_ps": 16, "percent_of_heat": 3.5}, {"branch": 2, "at": "q = (1/13, 0, 0)", "equivalent_wavevectors": 6, "frequency_cm-1": 29, "speed_km_per_s": 4.0, "lifetime_ps": 11, "percent_of_heat": 2.9}, {"branch": 3, "at": "q = (0, 1/13, 1/3)", "equivalent_wavevectors": 6, "frequency_cm-1": 49, "speed_km_per_s": 5.5, "lifetime_ps": 6.7, "percent_of_heat": 2.6}, {"branch": 3, "at": "q = (1/13, 0, 1/3)", "equivalent_wavevectors": 6, "frequency_cm-1": 51, "speed_km_per_s": 5.4, "lifetime_ps": 5.5, "percent_of_heat": 2.1}], "heat_capacity_weighted_anharmonic_linewidth_percent_of_frequency": 5.2, "cubic_forces_at_classical_thermal_displacements_percent_of_harmonic": 27, "four_phonon_percent_of_heat_carrying_phonons_scattering": 12, "tunnelling_percent_of_conductivity": 17}, "structure": {"cell": {"a": 4.284, "c": 23.526}, "sites": [["Li", "6c", 0, 0, 0.1377], ["Li", "6c", 0, 0, 0.4298], ["Sr", "3a", 0, 0, 0], ["P", "6c", 0, 0, 0.2458]], "relaxed_in": "r²SCAN", "starting_structure": "a calculated one from the Materials Project"}, "ground_state": {"method": "r²SCAN", "program": "dft", "energy_above_hull_meV_per_atom": 0, "magnetic_order": "none"}, "notes_on_the_results": {"notes": ["The conductivity would be 13% higher without four-phonon scattering, and unchanged in the relaxation-time approximation.", "Our own correction for the longest sound waves, which phono3py's mesh samples poorly, gives 11% of the conductivity.", "The grains' walls are taken to scatter every phonon. The conductivity in grains includes 0.33 W/(m K) of tunnelling, which was calculated again with the walls' scattering added to the modes' widths. The values by axis within one grain include tunnelling.", "Tunnelling isn't calculated again for the mean values without four-phonon scattering and with one isotope of each element, but is held at 0.33 W/(m K).", "By the fitted force constants, the lowest optical mode at Γ is 118 cm⁻¹, moving the atoms mostly perpendicular to c, with 50% of its kinetic energy on Sr, 32% on P and 17% on Li (11% on Li1); and the lowest mode of the waves that double the cell, at q = (0, 0, 3/2), is 56 cm⁻¹, moving the atoms mostly perpendicular to c, with 78% of its kinetic energy on Sr and 18% on P. A mode can be low because its atoms are heavy, so these shares needn't show which atom is held most loosely.", "At 600 K its phonons are strongly damped. Heat then also shifts their frequencies, which is left out, and can change the value by a third or more.", "A separate calculation of its harmonic spectrum, by frozen waves, found no imaginary mode at its own wavevectors."]}, "run_times": {"this_property": ["Drawing of randomly displaced supercells: 1 s on 4 vCPUs (AMD EPYC).", "r²SCAN single point, 106 runs: from 7 s (21 atoms, 16 k-points) to 19 s (35 atoms, 12 k-points) on 4 vCPUs (AMD EPYC), summing to 20 min.", "r²SCAN single point, 12 runs (35 atoms): from 6 s (16 k-points) to 10 s (3×3×3 k-mesh) on 16 vCPUs (AMD EPYC), summing to 93 s.", "r²SCAN DFPT permittivity and Born charges with their ground state (7 atoms, 196 k-points, further k-points of its own for the field's response): 11 s on 16 vCPUs (AMD EPYC).", "phono3py and FourPhonon, phonon Boltzmann transport with three-phonon scattering and randomly sampled four-phonon processes, after a fit of force constants to given forces (7 atoms, 1,521 three-phonon q-points): 3.9 min on 16 vCPUs (Intel Xeon).", "Together these used 2.9 vCPU-hours."]}}